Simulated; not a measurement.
{"subject": "Diffusion of one Ru adatom on Mo(110) with Co in a quarter of its top layer", "series": ["Adatoms on Mo(110) with Co in a quarter of its top layer, in which the adatom changes", "Ru adatoms on Mo(110), with a solute in a quarter of its top layer, in which the solute changes"], "substrate": "The cell has Co₄Mo₆₀ and one adatom, in 10.84 × 10.84 Å at 109°, and is 22.1 Å high. It was cut from the bcc crystal (a = 3.130 Å in PBEsol), with close-packed rows along x, and its lowest 32 atoms are held. The added element's arrangement is a chosen model, p(2×2), and wasn't compared with others, such as mixed, clustered or misfitted ones. In PBEsol the slab's moments of over 0.3 μB are all parallel. The clean slab was relaxed in each semilocal method, also from one random shake, which found nothing lower by over 0.02 eV. No other reconstruction was tried, whatever the real face does.", "method": {"PBEsol": "Plane-wave PAW in the DFT code, with a cutoff of 420 eV (the middle of a smooth one), 3 × 3 k-points centred on Γ, Gaussian smearing of 0.15 eV extrapolated to zero, and a dipole correction. Spin is collinear, with a free moment. Each site and saddle is converged to 0.03 eV/Å on DFT's own forces, and each saddle's DFT curvature along its path is negative or nearly zero, unless a doubt says otherwise. Forces had an SCF tolerance of 1e-6 eV an atom, which is looser than the default. Each energy had the default, and the program's search for lower electronic states. In a magnetic slab that search keeps the order of the slab's moments.", "r²SCAN+rVV10": "Converged in the same way at its own lattice constant (+0.4%), with a cutoff of 510 eV. Its points began at PBEsol's, and it had no search of its own for other sites or paths.", "RPBE": "Converged in the same way at its own lattice constant (+1.4%), with a cutoff of 420 eV. Its points began at PBEsol's, and it had no search of its own for other sites or paths.", "search": "The learned potential PET-OMat-S v1.0.0, corrected to this case's 42 PBEsol points, proposed the structures. From 13 unlike places it found 2 sites and traced 5 paths between sites, and 5 exchanges with one surface atom, of which DFT followed the lowest if it came within about 0.6 eV of the hops. Every energy here is DFT's, but which sites a saddle joins, and the stability of each point in other directions, rest on that corrected potential.", "left_out": "The energies have no zero-point or thermal part, and no spin–orbit coupling. The cell is neutral, and the surface has no defects but those named."}, "known_errors": ["No measurement on a strained, capped, alloyed or partly covered metal was compared. Against 87 measured barriers on flat faces, mostly of metals, r²SCAN+rVV10's median error is 26% (0.08 eV), more often too high than too low, which misses our mark of 20%. Between cases that share an adatom or a substrate and differ by over 0.1 eV, it has the right order in 169 of 186 pairs, with a mean error of 47% of the mean difference. The measurements have errors too, and those of different laboratories sometimes differ severalfold. On the 67 that all three have, the median errors are 25% in r²SCAN+rVV10, 26% in PBEsol and 19% in RPBE.", "Against 26 measured adsorption energies of metal atoms, nearly all on metals, r²SCAN+rVV10's median error is 26% (0.53 eV; always guessing the measured median gives 15%), and it binds too strongly in 21. That misses our mark of 10%.", "A harder search from other starts, begun on another potential, was made for 24 random cases of this sort. It changed none of 31 barriers by over 0.03 eV, and 2 more had a value in only one of the searches. Rearranged structures are only met by chance, and it met one over 0.1 eV below the usual search's lowest in 1 of those cases. In one its lowest site was 1.6 eV (20%) higher.", "In 15 random cases on flat metals, two more layers with a finer k-mesh and more vacuum changed barriers by a mean of 0.01 eV (2% of their mean size) and at most 0.03 eV, and adsorption energies by a mean of 0.04 eV (1% or less of their mean size) and at most 0.14 eV. In 1 case the larger cell gave no barrier. In one more the two cells' lowest sites were unlike structures, 2.8 eV apart.", "In 11 random cases on flat metals, a wider cell changed barriers by a mean of 0.01 eV (3% of their mean size) and at most 0.07 eV, and adsorption energies by a mean of 0.04 eV (1% of their mean size) and at most 0.11 eV. In one more the two cells' lowest sites were unlike structures, 1.1 eV apart."], "meanings": "An adsorption energy is from the clean slab and the free atom, and is negative where the atom binds. A barrier for hopping is the highest saddle on the lowest route that was found from the adatom's lowest site to a copy of it, less that site's energy. A structure counts as rearranged, and not as a site, if an atom of the slab has left its place, or if the adatom lies over 2 Å below where it would touch the slab from above (by covalent radii).", "energies_eV": {"barrier for hopping, in the easiest direction": {"PBEsol": 0.895, "r²SCAN+rVV10": 0.686, "RPBE": 0.681}, "adsorption energy": {"PBEsol": -7.211, "r²SCAN+rVV10": -6.119, "RPBE": -5.65}}, "not_found": ["The barrier for exchange with a surface atom isn't given in PBEsol, r²SCAN+rVV10 and RPBE, as PBEsol's lowest route ends halfway, with the two atoms sharing one place, and the rest of the way may be far higher. That route's top lies 0.73, 1.37 and 1.07 eV above the site.", "The energy after an exchange from the adatom's lowest site isn't given in PBEsol, as that exchange was followed only halfway."], "agreement_between_methods": ["The barrier for hopping spans 0.214 eV among these 3 methods, or 28% of their mean size.", "The adsorption energy spans 1.561 eV among these 3 methods, or 25% of their mean size.", "They agree on the sign of each energy that more than one of them gives."], "rates_per_second": {"about": "At 25, 100, 250 and 400 °C, for crossing one copy of that saddle from the site that its barrier counts from, by transition-state theory with no tunnelling or recrossing. Every method takes PBEsol's prefactors, which treat the adatom alone, on a held slab, as a quantum harmonic oscillator. The prefactors haven't been checked against measurements, and an error of 0.1 eV in a barrier changes a rate 49-fold at 25 °C and 5.6-fold at 400 °C.", "hopping, in the easiest direction": {"prefactor": "2.3e12, 2.3e12, 2.3e12, 2.3e12 (from vibrations of 2.6, 3.8 and 5.9 THz at the site, and 3.7 and 6.8 THz across the saddle)", "PBEsol": "1.7e-3, 1.8e0, 5.4e3, 4.5e5", "r²SCAN+rVV10": "5.7e0, 1.2e3, 5.6e5, 1.7e7", "RPBE": "6.9e0, 1.4e3, 6.2e5, 1.8e7", "fastest_over_slowest": "4.1e3, 7.8e2, 1.2e2, 40"}}, "routes_in_PBEsol": {"barrier for hopping, in the easiest direction": "Routes of this height span the whole plane. On the corrected potential one of them has 2 moves, of 2.8 and 2.7 Å, and advances by (-5.4, 0.0) Å."}, "sites_and_saddles_in_PBEsol": {"lowest site": {"place": "a long bridge (the lattice's own site)", "nearest_neighbours_A": "1 Co at 2.34, 1 Mo at 2.40, 2 Mo at 2.55", "height_over_the_clean_slab's_outermost_atom_A": 1.47, "most_displaced_atom_of_the_slab": "Co, by 0.29 Å", "adatom's_Bader_charge_e": -0.49, "adatom's_Hirshfeld_moment_muB_along_the_top_layer's": 0.14, "change_in_the_work_function_eV": -0.14, "atoms_around_the_adatom_A": "Ru 0.00 0.00 0.00; Co -0.99 -1.40 -1.60; Mo 1.11 1.57 -1.43; Mo -1.66 1.31 -1.43; Mo 1.79 -1.13 -1.43; Mo 0.09 0.13 -3.55; Mo -3.54 -1.17 -1.47; Mo 0.08 -3.73 -1.47"}, "saddle of the hop": {"energy_over_the_lowest_site_eV": 0.895, "place": "a short bridge", "nearest_neighbours_A": "1 Mo at 2.26, 1 Mo at 2.33", "height_over_the_clean_slab's_outermost_atom_A": 1.77, "most_displaced_atom_of_the_slab": "Mo, by 0.17 Å", "adatom's_Bader_charge_e": -0.46, "adatom's_Hirshfeld_moment_muB_along_the_top_layer's": -0.03, "change_in_the_work_function_eV": -0.14, "adatom's_rough_share_of_the_motion_along_the_path": 0.93, "atoms_around_the_adatom_A": "Ru 0.00 0.00 0.00; Mo 0.55 -1.37 -1.71; Mo -0.33 1.44 -1.80; Mo 2.35 1.19 -1.69; Co -2.15 -1.30 -1.91; Mo -2.99 1.25 -1.74; Co 3.29 -1.28 -1.96; Mo -1.21 0.01 -3.89; Mo 1.50 0.00 -3.84"}, "saddle of the exchange, whose barrier isn't given": {"energy_over_the_lowest_site_eV": 0.73, "nearest_neighbours_A": "1 Co at 2.27, 1 Mo at 2.32, 1 Mo at 2.52, 1 Mo at 2.54", "height_over_the_clean_slab's_outermost_atom_A": 0.19, "most_displaced_atom_of_the_slab": "Mo, by 1.27 Å, with its neighbours 1 Co at 2.28, 1 Ru at 2.32, 1 Mo at 2.48, 1 Mo at 2.64, 1 Mo at 2.77 Å", "adatom's_Bader_charge_e": -0.62, "adatom's_Hirshfeld_moment_muB_along_the_top_layer's": 0.01, "change_in_the_work_function_eV": 0.1, "adatom's_rough_share_of_the_motion_along_the_path": 0.35, "atoms_around_the_adatom_A": "Ru 0.00 0.00 0.00; Co -1.40 1.77 -0.24; Mo -0.31 -2.27 0.38; Mo 0.92 0.12 -2.35; Mo 2.00 1.57 -0.16; Mo -1.79 0.11 -2.24; Mo 2.63 -1.22 -0.23; Mo -2.80 -1.20 -0.20; Mo -0.89 -2.48 -2.19; Mo -0.01 2.66 -2.25; Mo 1.78 -2.43 -2.30; Mo -3.74 1.37 -0.12; Co 1.07 -3.90 -0.41; Mo 0.88 3.98 -0.20"}, "halfway structure of the exchange": {"energy_over_the_lowest_site_eV": 0.464, "nearest_neighbours_A": "1 Mo at 2.34, 1 Co at 2.35, 1 Mo at 2.50, 1 Mo at 2.64, 1 Mo at 2.72", "height_over_the_clean_slab's_outermost_atom_A": 0.04, "most_displaced_atom_of_the_slab": "Mo, by 1.64 Å, with its neighbours 1 Co at 2.27, 1 Ru at 2.34, 1 Mo at 2.40 Å", "adatom's_Bader_charge_e": -0.66, "adatom's_Hirshfeld_moment_muB_along_the_top_layer's": -0.01, "change_in_the_work_function_eV": -0.14, "atoms_around_the_adatom_A": "Ru 0.00 0.00 0.00; Mo -0.18 -2.11 0.99; Co -1.08 2.09 -0.12; Mo 1.06 0.43 -2.22; Mo 1.97 1.77 -0.05; Mo -1.68 0.39 -2.11; Mo -2.68 -0.95 -0.03; Mo 2.74 -0.92 -0.09; Mo -0.71 -2.16 -2.01; Mo 1.94 -2.14 -2.17; Mo 0.12 2.97 -2.13; Co 1.12 -3.50 -0.24; Mo -3.50 1.65 0.00; Mo -1.83 -3.55 0.03"}, "other site 1": {"energy_over_the_lowest_site_eV": 0.15, "place": "a long bridge (the lattice's own site)", "nearest_neighbours_A": "2 Mo at 2.33, 1 Mo at 2.77", "height_over_the_clean_slab's_outermost_atom_A": 1.72, "most_displaced_atom_of_the_slab": "Co, by 0.14 Å", "adatom's_Bader_charge_e": -0.5, "adatom's_Hirshfeld_moment_muB_along_the_top_layer's": 0.0, "change_in_the_work_function_eV": -0.2, "atoms_around_the_adatom_A": "Ru 0.00 0.00 0.00; Mo -0.91 -1.35 -1.66; Mo 0.97 1.31 -1.66; Mo -1.80 1.27 -1.68; Co 1.75 -1.24 -1.81; Mo 0.05 -0.04 -3.79"}}, "clean_surface": {"work_function_eV": {"PBEsol": 4.54, "r²SCAN+rVV10": 4.56, "RPBE": 4.27}, "top_layer's_d_band_centre_from_the_Fermi_level_eV": {"PBEsol": {"Co": -1.23, "Mo": -0.23}}, "largest_Hirshfeld_moment_of_an_atom_muB": {"PBEsol": 1.07, "r²SCAN+rVV10": 1.86, "RPBE": 1.45}}, "free_atom": {"moment_muB": {"PBEsol": 4.0, "r²SCAN+rVV10": 4.0, "RPBE": 4.0}}, "run_times": ["r²SCAN+rVV10 relaxation of a bulk metal in the DFT code (1 atoms): 9 s on 8 vCPUs (AMD EPYC).", "r²SCAN+rVV10 relaxation of a clean slab (64 atoms): 568 s on 16 vCPUs (AMD EPYC).", "PBEsol relaxation of a bulk metal in the DFT code (1 atoms): 7 s on 8 vCPUs (AMD EPYC).", "PBEsol relaxation of a clean slab, 2 runs (64 atoms): 47 to 520 s each on 16 vCPUs (AMD EPYC).", "search for sites and paths on the learned potential PET-OMat-S v1.0.0 (65 atoms): 212 s on 8 vCPUs (Intel Xeon).", "PBEsol single points that steer the search in the DFT code, 10 runs (65 atoms): 252 to 541 s each on 16 vCPUs (AMD EPYC, Intel Xeon).", "search for sites and paths on the learned potential PET-OMat-S v1.0.0, corrected to the DFT points so far, 4 runs (65 atoms): 156 to 273 s each on 8 vCPUs (AMD EPYC).", "PBEsol points that settle a minimum, and its search for lower states, in the DFT code, 4 runs (65 atoms): 483 to 807 s each on 16 vCPUs (AMD EPYC, Intel Xeon).", "PBEsol points that settle a saddle, and its search for lower states, in the DFT code, 3 runs (65 atoms): 576 to 863 s each on 16 vCPUs (AMD EPYC).", "PBEsol single point of a clean slab, with the search for lower states, in the DFT code (64 atoms): 553 s on 16 vCPUs (AMD EPYC).", "PBEsol states of a free atom in the DFT code (1 atoms): 14 s on 8 vCPUs (AMD EPYC).", "PBEsol single points for the adatom's vibrations in the DFT code, 2 runs (65 atoms): 395 to 737 s each on 16 vCPUs (Intel Xeon).", "r²SCAN+rVV10 single point of a clean slab, with the search for lower states, in the DFT code (64 atoms): 442 s on 16 vCPUs (AMD EPYC).", "r²SCAN+rVV10 states of a free atom in the DFT code (1 atoms): 43 s on 8 vCPUs (AMD EPYC).", "r²SCAN+rVV10 points that settle a minimum, and its search for lower states, in the DFT code, 2 runs (65 atoms): 1,096 to 1,560 s each on 16 vCPUs (AMD EPYC).", "r²SCAN+rVV10 points that settle a saddle, and its search for lower states, in the DFT code, 2 runs (65 atoms): 1,994 to 3,035 s each on 16 vCPUs (AMD EPYC).", "RPBE relaxation of a bulk metal in the DFT code (1 atoms): 7 s on 8 vCPUs (AMD EPYC).", "RPBE relaxation of a clean slab, 2 runs (64 atoms): 39 to 566 s each on 16 vCPUs (AMD EPYC).", "RPBE single point of a clean slab, with the search for lower states, in the DFT code (64 atoms): 511 s on 16 vCPUs (AMD EPYC).", "RPBE states of a free atom in the DFT code (1 atoms): 16 s on 8 vCPUs (AMD EPYC).", "RPBE points that settle a minimum, and its search for lower states, in the DFT code, 2 runs (65 atoms): 739 to 775 s each on 16 vCPUs (AMD EPYC, Intel Xeon).", "RPBE points that settle a saddle, and its search for lower states, in the DFT code, 2 runs (65 atoms): 848 to 923 s each on 16 vCPUs (AMD EPYC)."]}